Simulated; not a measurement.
{"formula": "Ta11Nb5", "space_group": "Pm", "property": "electric field gradients and quadrupole couplings", "method": {"name": "r²SCAN", "program": "dft", "known_error": "In our tests on 74 crystals, 83 quadrupole couplings of various elements lay typically 10% from the measured ones, and within 25% four times in five, though small ones can be far off."}, "notes": ["The gradients are for atoms at rest. Vzz is the tensor's principal value of largest size. A coupling is the size of eQVzz/h, for the isotope's tabulated quadrupole moment Q (Stone, IAEA, INDC(NDS)-0833, 2021). A site's number counts its element's sites in the structure's order.", "Spin–orbit coupling is left out, which can move the gradients at and beside Ta. In our tests it moved some heavy elements' by next to nothing, and Bi's in Bi₂Se₃ by over half."], "caution": "Some of these results are doubtful; see the notes after them.", "values": {"sites": {"Ta1": {"Vzz_1e21_V_per_m2": 1.73, "asymmetry": 0.38, "isotope": "181Ta", "quadrupole_coupling_size_MHz": 133, "highest_NQR_line_MHz": 28.0}, "Ta2": {"Vzz_1e21_V_per_m2": null}, "Ta3": {"Vzz_1e21_V_per_m2": null}, "Ta4": {"Vzz_1e21_V_per_m2": null}, "Ta5": {"Vzz_1e21_V_per_m2": null}, "Ta6": {"Vzz_1e21_V_per_m2": 3.19, "asymmetry": 0.41, "isotope": "181Ta", "quadrupole_coupling_size_MHz": 244, "highest_NQR_line_MHz": 51.4}, "Ta7": {"Vzz_1e21_V_per_m2": -2.98, "asymmetry": 0.67, "isotope": "181Ta", "quadrupole_coupling_size_MHz": 229, "highest_NQR_line_MHz": 46.7}, "Ta8": {"Vzz_1e21_V_per_m2": -2.25, "asymmetry": 0.9, "isotope": "181Ta", "quadrupole_coupling_size_MHz": 173, "highest_NQR_line_MHz": 33.8}, "Nb1": {"Vzz_1e21_V_per_m2": -0.62, "asymmetry": 0.8, "Vzz_axis": "at 37° to its shortest bond (to Ta)", "isotope": "93Nb", "quadrupole_coupling_size_MHz": 4.77, "highest_NQR_line_MHz": 0.751}, "Nb2": {"Vzz_1e21_V_per_m2": 0.83, "asymmetry": 0.43, "Vzz_axis": "at 36° to its shortest bond (to Nb)", "isotope": "93Nb", "quadrupole_coupling_size_MHz": 6.44, "highest_NQR_line_MHz": 1.06}, "Nb3": {"Vzz_1e21_V_per_m2": 0.98, "asymmetry": 0.11, "Vzz_axis": "at 40° to its shortest bond (to Nb)", "isotope": "93Nb", "quadrupole_coupling_size_MHz": 7.57, "highest_NQR_line_MHz": 1.26}, "Nb4": {"Vzz_1e21_V_per_m2": 1.29, "asymmetry": 0.38, "Vzz_axis": "at 26° to its shortest bond (to Nb)", "isotope": "93Nb", "quadrupole_coupling_size_MHz": 9.98, "highest_NQR_line_MHz": 1.64}}}, "structure": {"cell": {"a": 6.616, "b": 6.586, "c": 6.617, "beta": 90.02}, "sites": [["Ta", "1a", 0, 0, 0], ["Ta", "1a", 0.0001, 0, 0.4987], ["Ta", "1a", 0.4987, 0, 0.4986], ["Ta", "1b", 0.0001, 0.5, 0], ["Ta", "1b", 0.4986, 0.5, 0.0001], ["Ta", "2c", 0.2496, 0.2503, 0.749], ["Ta", "2c", 0.7491, 0.2503, 0.2496], ["Ta", "2c", 0.7491, 0.2502, 0.749], ["Nb", "1a", 0.4987, 0, 1.0001], ["Nb", "1b", 0.4986, 0.5, 0.4985], ["Nb", "1b", 1.0002, 0.5, 0.4986], ["Nb", "2c", 0.2498, 0.2504, 0.2497]], "relaxed_in": "r²SCAN", "starting_structure": "a guess, made by putting other elements into another crystal's structure, and relaxing or resizing it with learned potentials"}, "ground_state": {"method": "r²SCAN", "program": "dft", "energy_above_hull_meV_per_atom": 8, "magnetic_order": "none"}, "notes_on_the_results": {"notes": ["In 10²¹ V/m², Vzz comes out as −1.9 (asymmetry 0.39) at Ta2, −2.19 (asymmetry 0.26) at Ta3, +2.29 (asymmetry 0.05) at Ta4 and +2.16 (asymmetry 0.71) at Ta5. That isn't given as a value, since it changes much with the k-points.", "At Nb1, a coarser mesh of k-points changes the gradient by 18%.", "At Nb2, a coarser mesh of k-points changes the gradient by 19%.", "At Nb3, a coarser mesh of k-points changes the gradient by 17%.", "At Nb4, a coarser mesh of k-points changes the gradient by 15%.", "By Löwdin's projections, Nb2's d orbitals hold 4.42 electrons, and dxy + dx²−y² − (dxz + dyz)/2 − dz² is +0.01, with z along the axis of Vzz; Nb3's d orbitals hold 4.42 electrons, and dxy + dx²−y² − (dxz + dyz)/2 − dz² is 0.00, with z along the axis of Vzz; Nb4's d orbitals hold 4.43 electrons, and dxy + dx²−y² − (dxz + dyz)/2 − dz² is +0.02, with z along the axis of Vzz. These counts move charge from anions to cations, so they compare only between sites with like neighbours, and to about 0.03 electron. A positive imbalance makes Vzz more positive, but uneven p orbitals, which aren't counted, often outweigh it.", "At Ta1, Ta6, Ta7 and Ta8, a coarser mesh of k-points may change the gradient by up to a quarter, or by 0.04 × 10²¹ V/m² where it is small.", "Where the asymmetry is near 1, Vzz's sign and axis say little."]}, "run_times": {"this_property": ["r²SCAN single point with electric field gradients, 2 runs (16 atoms): 30 s (320 k-points) and 52 s (640 k-points) on 16 vCPUs (AMD EPYC).", "r²SCAN single point (16 atoms, 320 k-points): 47 s on 16 vCPUs (AMD EPYC).", "Together these used 34 vCPU-minutes."]}}